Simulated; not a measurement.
{"formula": "La4RhO7", "space_group": "C2/m", "property": "a calculation that gave no result", "of": {"calculation": "the electrons' response", "settings": {"functional": "hse06"}}, "method": {"name": "the electrons' response in HSE06, for the crystal as relaxed in r²SCAN", "program": "dft"}, "notes": ["The remaining notes are on the crystal's structure and ground state.", "Without a U, r²SCAN can turn an insulating oxide or halide with moments into a metal.", "r²SCAN can give a metal moments that are too large, or that the real one lacks, and can choose the wrong order."], "caution": "The crystal's structure or ground state is in some doubt; see the notes after the results.", "structure": {"cell": {"a": 13.571, "b": 3.972, "c": 9.44, "beta": 133.15}, "sites": [["La", "4i", 0.2504, 0, 0.841], ["La", "4i", 0.4162, 0, 0.6142], ["Rh", "2a", 0, 0, 0], ["O", "2b", 0, 0.5, 0], ["O", "4i", 0.0896, 0, 0.8932], ["O", "4i", 0.2047, 0, 0.5564], ["O", "4i", 0.3717, 0, 0.3081]], "relaxed_in": "r²SCAN", "starting_structure": "a calculated one from the Alexandria database"}, "ground_state": {"method": "r²SCAN", "program": "dft", "energy_above_hull_meV_per_atom": 31, "magnetic_order": "ferromagnetic", "kind_of_order_is_decided_in_this_method": false}, "notes_on_the_results": {"notes": ["It stopped with an error.", "The remaining notes are on the crystal's structure and ground state.", "The magnetic order is undecided, since the lowest states are too close to rank with confidence.", "The ground state leaves out spin–orbit coupling, which is strong on Rh, and can change or remove the moments, and with them the order and any gap."]}, "run_times": {"this_calculation": ["HSE06 single point (12 atoms, 48 k-points, spin-polarised): 44 s on 16 vCPUs (AMD EPYC).", "HSE06 DFPT permittivity and Born charges with their ground state, stopped by an error (12 atoms, 48 k-points, spin-polarised): 9.6 min on 32 vCPUs (AMD EPYC).", "Together these used 5.3 vCPU-hours."]}}